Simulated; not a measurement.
{"formula": "Cu3B6O12·H2O", "space_group": "Fdd2", "property": "band gap", "method": {"name": "HSE06, without phonons or spin–orbit coupling", "program": "dft", "known_error": "In our tests on nine magnetic oxides of copper, HSE06's gap was always wider than the measured one, by 1.4 eV on average."}, "notes": ["The least direct gap is taken within one spin.", "HSE06's band edges were sought on its k-mesh, at points where the ground state's bands lie at or near their edges, and where its own levels pointed to a narrower gap. So a place that symmetry doesn't fix is usually taken from those bands, and is only rough.", "Excitations within a partly filled d shell can absorb light far below this gap.", "Coordinates of k are in the reciprocal axes of the conventional cell.", "The remaining notes are on the crystal's structure and ground state.", "r²SCAN can choose the wrong magnetic order, or give one to a crystal that really has none."], "caution": "The crystal's structure or ground state is in some doubt; see the notes after the results.", "values": {"band_gap_eV": 3.93, "gap_type": "indirect, but nearly direct", "valence_top_at": "near k = (1, 1, 0.18)", "conduction_bottom_at": "zone-boundary point k = (1, 0, 0)", "least_direct_gap_eV": 3.95, "least_direct_gap_at": "near k = (1, 1, 0.18)", "sizes_of_the_largest_moments_within_atomic_spheres_μB": {"Cu": 0.78}}, "structure": {"cell": {"a": 16.148, "b": 16.555, "c": 5.647}, "sites": [["Cu", "8a", 0, 0, 0], ["Cu", "16b", 0.0899, 0.1713, 0.6114], ["H", "16b", 0.0239, 0.0418, 0.4756], ["B", "16b", 0.0174, 0.3322, 0.6808], ["B", "16b", 0.0834, 0.2706, 0.0403], ["B", "16b", 0.1221, 0.3776, 0.3603], ["O", "8a", 0, 0, 0.3798], ["O", "16b", 0.0027, 0.2487, 0.6069], ["O", "16b", 0.0416, 0.3856, 0.4806], ["O", "16b", 0.0605, 0.1376, 0.2841], ["O", "16b", 0.0825, 0.3333, 0.8592], ["O", "16b", 0.1156, 0.0486, 0.9905], ["O", "16b", 0.1213, 0.1961, 0.9414]], "relaxed_in": "r²SCAN", "starting_structure": "a calculated one from the Materials Project"}, "ground_state": {"method": "r²SCAN", "program": "dft", "energy_above_hull_meV_per_atom": 23, "band_gap_eV": 1.57, "magnetic_order": "ferrimagnetic", "kind_of_order_is_decided_in_this_method": false}, "notes_on_the_results": {"notes": ["Both edges belong to the majority spin.", "The remaining notes are on the crystal's structure and ground state.", "The magnetic order is undecided, since the lowest states are too close to rank with confidence."]}, "run_times": {"this_property": ["HSE06 single point with band energies (48 atoms, 24 k-points, bands at 3 k-points, spin-polarised): 2.9 min on 16 vCPUs (AMD EPYC)."]}}